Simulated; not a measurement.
{"formula": "RbNaLi6Si2O8", "space_group": "C2/m", "property": "lattice thermal conductivity", "of": {"temperature_K": 300}, "method": {"name": "harmonic phonons by finite displacements in r²SCAN", "program": "Our DFT code for the forces and phonopy 4.13 for the interpolation, with our own scripts for the force constants and sums", "known_error": "In our tests of r²SCAN, 11 of 136 crystals with a measured structure had an imaginary mode, and in 7 crystals whose lowest mode was at 20i to 73i cm⁻¹, VASP's lay within 9 cm⁻¹ of it."}, "notes": ["Wavevectors q are in the reciprocal axes of the conventional cell.", "The remaining notes are on the crystal's structure and ground state.", "The gap in r²SCAN is typically 20 to 30% too narrow, by our tests."], "caution": "Some of these results are doubtful; see the notes after them.", "values": {"conductivity_W_per_m_K": null}, "structure": {"cell": {"a": 15.65, "b": 6.291, "c": 7.775, "beta": 90.53}, "sites": [["Rb", "4i", 0.2447, 0, 0.4693], ["Na", "4g", 0, 0.252, 0], ["Li", "4i", 0.0671, 0, 0.2839], ["Li", "4i", 0.3587, 0, 0.1345], ["Li", "8j", 0.0715, 0.2534, 0.6276], ["Li", "8j", 0.1866, 0.2574, 0.1385], ["Si", "4i", 0.1461, 0, 0.8599], ["Si", "4i", 0.4293, 0, 0.7081], ["O", "4i", 0.0522, 0, 0.7633], ["O", "4i", 0.1313, 0, 0.0683], ["O", "4i", 0.3839, 0, 0.8979], ["O", "4i", 0.4674, 0, 0.2576], ["O", "8j", 0.1004, 0.281, 0.3902], ["O", "8j", 0.1948, 0.219, 0.8018]], "relaxed_in": "r²SCAN", "starting_structure": "a calculated one from the Materials Project"}, "ground_state": {"method": "r²SCAN", "program": "our DFT code", "energy_above_hull_meV_per_atom": 0, "magnetic_order": "none"}, "notes_on_the_results": {"notes": ["No conductivity was calculated, since the Boltzmann equation needs every phonon to be real.", "There are imaginary modes at 2 of the 6 wavevectors that were calculated. The lowest calculated mode is 32i cm⁻¹ at the zone-boundary point q = (1, 0, 0). It has 46% of its kinetic energy on O, 27% on Rb and 26% on Li. Li moves furthest. So the crystal would distort at 0 K, unless zero-point motion prevents it. Heat can make such a structure stable, which harmonic phonons can't show."]}, "run_times": {"this_property": ["Our DFT code, r²SCAN single point, 269 runs: from 9 s (36 atoms, 48 k-points) to 43 s (72 atoms, 24 k-points) on 16 vCPUs, summing to 88 min.", "Our DFT code, r²SCAN DFPT permittivity and Born charges with their ground state (36 atoms, 30 k-points, further k-points of its own for the field's response): 20 s on 16 vCPUs (AMD EPYC).", "phonopy, phonon spectrum and thermal properties from given force constants (36 atoms): 29 s on 4 vCPUs (AMD EPYC).", "phonopy, phonon density of states from given force constants (36 atoms): 13 s on 4 vCPUs (AMD EPYC).", "Together these used 24 vCPU-hours."]}}